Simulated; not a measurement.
{"formula": "Sr2RhGa6", "space_group": "P-3m1", "property": "orbital make-up of the electronic states", "method": {"name": "r²SCAN, with Löwdin's projections of the states", "program": "our DFT code", "known_error": "In our tests on 61 crystals, our DFT code and VASP agreed within 0.05 eV on a centre and 1 point on a share nine times in ten, but another choice of orbitals often changes a share by 10 to 60% of itself, and typically moves a centre by 0.1 eV, or by 0.3 for an early metal's d and 0.7 for a metal's p."}, "notes": ["Our DFT code projects the states on free atoms' orbitals, made orthogonal by Löwdin's method, and our own script averages over energy, so counts and shares are approximate.", "A shell's centre is the mean energy of the middle 80% of its filled states, over all its element's atoms, and its marks are the means around their 10% and 90% points. Its count includes its share of the bonds, so a formally empty shell has one too.", "Energies are from the Fermi level, and states are counted down to −12 eV, or −17 for Ga 4s and Ga 4p. A shell may have gaps between its marks, so its centre is a mean and needn't be a level. Weight in a distant band can pull a mark far out, and the centre too.", "Densities of states are of both spins, and are converged to about 5%, except beside narrow peaks and in dips. Those at the Fermi level are averaged over about 0.1 eV, so beside a steep edge they take in its tail.", "The rest of the states lies in shells that aren't named, such as most elements' outer s, or in no orbital, as between the atoms. Most metals' empty p shells aren't projected on, so their neighbours' counts and shares take in part of that weight.", "The empty d shell of Sr is projected on for the shares, and not for the counts.", "The d shell of Sr is wide enough to take in part of the neighbours' states, so its weight at the Fermi level can be too high."], "values": {"filled_shells": {"Rh 4d": {"electrons_per_atom": 8.4, "centre_eV": -2.5, "lower_mark_eV": -4.1, "upper_mark_eV": -1.2}, "Ga 4s": {"electrons_per_atom": 1.2, "centre_eV": -6.11, "lower_mark_eV": -9.4, "upper_mark_eV": -2.4}, "Ga 4p": {"electrons_per_atom": 2.2, "centre_eV": -3.0, "lower_mark_eV": -7.6, "upper_mark_eV": -0.6}}, "states_at_the_fermi_level_per_eV_per_atom": 0.4, "mean_states_per_eV_per_atom_in_ranges_from_the_fermi_level": {"−1.5 to 0 eV": 0.45, "−0.3 to 0 eV": 0.31, "0 to 0.3 eV": 0.53, "0 to 1.5 eV": 0.41}, "shares_at_the_fermi_level_percent": {"Ga 4p": 53, "Sr 4d": 16, "Rh 4d": 16, "Ga 4s": 12, "the rest": 3}, "states_at_the_fermi_level_per_eV_per_atom_of_its_element": {"Sr 4d": 0.3, "Rh 4d": 0.57, "Ga 4s": 0.072, "Ga 4p": 0.32}}, "structure": {"cell": {"a": 5.993, "c": 5.879}, "sites": [["Sr", "2d", "1/3", "2/3", 0.1549], ["Rh", "1a", 0, 0, 0], ["Ga", "6i", 0.1668, 0.8332, 0.6719]], "relaxed_in": "r²SCAN", "starting_structure": "a calculated one from the Alexandria database"}, "ground_state": {"method": "r²SCAN", "program": "our DFT code", "energy_above_hull_meV_per_atom": 111, "magnetic_order": "none"}, "notes_on_the_results": {"notes": ["Within 1.5 eV of the Fermi level the density of states, per eV and atom and averaged over about 0.1 eV, is highest (0.60) at −0.85 eV. Within 1.5 eV of the Fermi level it is lowest (0.22) at the upper end of that range."]}, "run_times": {"this_property": ["Our DFT code, r²SCAN single point with density of states, 2 runs (9 atoms, 294 k-points, 1,859-point k-mesh for the density of states): 15 to 22 s each on 16 vCPUs (AMD EPYC).", "Of these, the runs added for the analysis of the shells (methods run: r²SCAN) used 4.0 vCPU-minutes.", "Of these, the runs added for the analysis of the Fermi level (methods run: r²SCAN) used 5.9 vCPU-minutes.", "A calculation may also rest on runs that weren't added for it."]}}